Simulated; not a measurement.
{"formula": "CaPdZn3", "space_group": "Cmcm", "property": "relaxed structure and formation energy", "method": {"name": "r²SCAN", "program": "dft", "known_error": "On alloys and other crystals with few anions or none in our tests, it missed measured formation enthalpies by 0.05 eV per atom and volumes by 1.5% on average. Its competing phases and elements may have used any of our builds. Put on one zero, their energies agreed within 0.13 meV per atom in nine of ten, but about one magnetic run in fifty ended in another state."}, "notes": ["A learned potential took the relaxation's first steps, and DFT finished it. No distortion of lower symmetry was looked for, except any that an order of spins or orbitals brings, so the crystal may be unstable against one.", "The hull is built from a list of measured and predicted phases of these elements, in the same method. Most of those were relaxed by a learned potential and then loosely by DFT, which in a few left the potential's cell as it was.", "In our tests the cohesive energies of 22 transition metals missed by 0.4 eV per atom on average, and a compound carries its elements' errors in proportion.", "The states at the Fermi level are averaged over about 0.1 eV.", "A label such as Zn1 counts that element's sites, in the structure's order.", "The formation energy is relative to fcc Ca, fcc Pd (ferromagnetic in r²SCAN, unlike the real metal; the moments lower that metal by about 10 meV per Pd atom) and hcp Zn.", "Our list of phases has no other structure of this formula, so none was compared."], "structure": {"cell": {"a": 6.345, "b": 10.241, "c": 5.739}, "sites": [["Ca", "4c", 0, 0.2295, 0.25], ["Pd", "4c", 0, 0.9018, 0.25], ["Zn", "4c", 0, 0.6615, 0.25], ["Zn", "8e", 0.2891, 0, 0]], "relaxed_in": "r²SCAN", "before_relaxation": {"source": "a calculated one from the Alexandria database", "space_group": "Cmcm", "cell": {"a": 6.484, "b": 9.965, "c": 6.006}, "sites": [["Ca", "4c", 0, 0.2303, 0.25], ["Pd", "4c", 0, 0.9078, 0.25], ["Zn", "4c", 0, 0.6601, 0.25], ["Zn", "8e", 0.2879, 0, 0]]}}, "values": {"formation_energy_eV_per_atom": -0.414, "energy_above_hull_meV_per_atom": 60, "cohesive_energy_eV_per_atom": 2.53, "band_gap_eV": 0.0, "states_at_fermi_level_per_eV_per_atom": 0.41, "unenhanced_sommerfeld_coefficient_mJ_per_K2_per_mol_of_atoms": 0.97, "density_g_per_cm3": 6.1, "volume_Å3_per_atom": 18.64, "magnetic_order": "none", "dimensions_of_bonding": 3, "is_polar": false, "nearest_neighbours_Å": {"Pd–Zn": 2.46, "Ca–Zn": 3.08}, "neighbours": {"Ca": "12 Zn at 3.08 to 3.39 Å and 5 Pd (2 at 3.17, 1 at 3.36 and 2 at 3.63 Å)", "Pd": "5 Zn (1 at 2.46 and 4 at 2.54 Å), 5 Ca (2 at 3.17, 1 at 3.36 and 2 at 3.63 Å) and 2 Pd at 3.50 Å", "Zn1": "1 Pd at 2.46 Å, 4 Zn at 2.57 Å and 4 Ca (2 at 3.08 and 2 at 3.25 Å)", "Zn2": "2 Pd at 2.54 Å, 5 Zn (2 at 2.57, 1 at 2.68 and 2 at 2.87 Å) and 4 Ca (2 at 3.31 and 2 at 3.39 Å)"}, "lowest_mixture_of_other_formulas": [{"formula": "CaPd2Zn3", "space_group": "P6/mmm", "share_of_atoms": 0.6, "formation_energy_eV_per_atom": -0.596, "structure_is_by_analogy": true}, {"formula": "CaZn5", "space_group": "P6/mmm", "share_of_atoms": 0.2, "formation_energy_eV_per_atom": -0.263, "structure_is_from": "the Materials Project"}, {"formula": "CaZn2", "space_group": "Imma", "share_of_atoms": 0.2, "formation_energy_eV_per_atom": -0.318, "structure_is_from": "the Materials Project"}], "energy_above_that_mixture_meV_per_atom": 60}, "notes_on_the_results": {"notes": ["No lower state came from starting with parallel spins."]}, "run_times": {"relaxation_and_ground_state": ["The learned potential PET-MAD, first guess at the structure, which DFT may not use (10 atoms): 14 s on 4 vCPUs (AMD EPYC).", "r²SCAN single point, 5 runs (10 atoms): from 11 s (180 k-points, light settings) to 20 s (180 k-points, spin-polarised, light settings) on 4 vCPUs (AMD EPYC), summing to 77 s.", "r²SCAN relaxation (10 atoms, 192 k-points, 5 steps): 10 s on 16 vCPUs (AMD EPYC).", "r²SCAN single point with band energies (10 atoms, 240 k-points, bands at 211 k-points): 13 s on 16 vCPUs (AMD EPYC).", "Together these used 12 vCPU-minutes."]}}